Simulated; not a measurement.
{"formula": "La3BO3N2", "space_group": "Pnma", "property": "surface energy and band edges", "of": {"face": "(1 0 0)", "termination": "O, with O at 0.26 Å and O at 0.81 Å beneath it as cut"}, "method": {"name": "r²SCAN on a slab, with HSE06 for the band edges that are marked so", "program": "dft", "known_error": "In our tests on ten faces, ionisation energies were on average 0.4 eV off in HSE06 and 0.8 in r²SCAN, and up to 1.1 and 1.7 too low (MgO), and seven faces' affinities 0.3 and 0.4 eV off on average, and up to 0.9 and 1.2; the surface energy is untested."}, "notes": ["The cut breaks 19.6 La–O (2.41 to 2.71 Å) bonds per nm², for the two new faces together.", "The slab is bare and stoichiometric. A learned potential (PET-OMat) chose its cut and starting positions, from which r²SCAN relaxed it, with its middle held. A reconstruction may have been missed.", "The remaining notes are on the crystal's structure and ground state.", "The gap in r²SCAN is typically 20 to 30% too narrow, by our tests."], "structure": {"cell": {"a": 12.721, "b": 3.706, "c": 11.029}, "sites": [["La", "4c", 0.1146, 0.25, 0.1101], ["La", "4c", 0.1275, 0.25, 0.7253], ["La", "4c", 0.3844, 0.25, 0.9172], ["B", "4c", 0.2902, 0.25, 0.4181], ["O", "4c", 0.4032, 0.25, 0.4211], ["O", "4c", 0.4464, 0.25, 0.7102], ["O", "4c", 0.4668, 0.25, 0.1102], ["N", "4c", 0.2329, 0.25, 0.5319], ["N", "4c", 0.2384, 0.25, 0.3002]], "relaxed_in": "r²SCAN", "starting_structure": "a calculated one from the Materials Project", "slab": {"atoms": 72, "thickness_A": 25.4, "surface_cell": {"a": 3.71, "b": 11.03, "gamma": 90.0}}}, "values": {"surface_energy_J_per_m2": 0.79, "ionisation_energy_eV": 4.48, "electron_affinity_eV": 2.98, "ionisation_energy_hse06_eV": 4.99, "electron_affinity_hse06_eV": 2.84, "gap_at_face_eV": 1.5, "tensile_surface_stress_averaged_over_directions_N_per_m": 1.9, "outer_atoms_move_out_from_slab_middle_A": {"O": -0.26}}, "ground_state": {"method": "r²SCAN", "program": "dft", "energy_above_hull_meV_per_atom": 7, "magnetic_order": "none"}, "run_times": {"this_property": ["The learned potential PET-OMat, first guess at the structure, which DFT may not use (36 atoms): 10 s on 4 vCPUs (AMD EPYC).", "The learned potential PET-OMat, screening and relaxations of candidate slabs, 4 runs: from 3.0 min (at most 128 atoms, 1 face) to 11 min (at most 128 atoms, 10 faces) on 16 vCPUs (AMD EPYC), summing to 25 min.", "r²SCAN relaxation in a fixed cell, 5 runs (cell with vacuum): from 17 s (36 atoms, 10 k-points, 6 steps) to 87 s (72 atoms, 10 k-points, 9 steps) on 16 vCPUs (AMD EPYC), summing to 3.7 min.", "r²SCAN single point, 5 runs (cell with vacuum): from 18 s (36 atoms, 12 k-points) to 69 s (108 atoms, 12 k-points) on 16 vCPUs (AMD EPYC), summing to 3.0 min.", "r²SCAN single point, 3 runs (36 atoms, cell with vacuum): from 26 s (4 k-points) to 64 s (12 k-points) on 4 vCPUs (AMD EPYC), summing to 2.0 min.", "r²SCAN single point, 3 runs (36 atoms): from 30 s (24 k-points) to 36 s (36 k-points) on 4 vCPUs (Intel Xeon 6975P-C), summing to 1.7 min.", "r²SCAN single point (72 atoms, 12 k-points, cell with vacuum): 29 s on 16 vCPUs (AMD EPYC).", "r²SCAN single point with band energies, 3 runs (12 k-points, bands at 21 k-points, cell with vacuum): from 49 s (72 atoms) to 2.3 min (108 atoms) on 16 vCPUs (AMD EPYC), summing to 4.7 min.", "r²SCAN single point with band energies, 2 runs (36 atoms, bands at 1 k-point): 24 s (12 k-points) and 38 s (32 k-points) on 4 vCPUs (AMD EPYC).", "HSE06 single point (36 atoms, 32 k-points): 25 s on 32 vCPUs (AMD EPYC).", "HSE06 single point, 3 runs (cell with vacuum): from 42 s (36 atoms, 4 k-points) to 2.2 min (72 atoms, 4 k-points) on 16 vCPUs (AMD EPYC), summing to 4.1 min.", "r²SCAN relaxation in a fixed cell (72 atoms, 5 k-points, cell with vacuum, 5 steps): 2.5 min on 4 vCPUs (AMD EPYC 7R13).", "Together these used 12 vCPU-hours.", "These runs were for 3 cuts of its faces together."]}}